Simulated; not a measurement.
{"formula": "Sn3Ge", "space_group": "P-4m2", "property": "dilute substitutional solute", "of": {"solute": "Ti"}, "method": {"name": "r²SCAN supercell, relaxed in a fixed cell and corrected for its strain", "program": "dft", "known_error": "In pure non-magnetic metals, plain r²SCAN missed 22 measured heats of solution by 0.13 eV on average and up to 0.5, 32 changes of volume by 0.6 Å³ and up to 3.8, with transition metals' the worst, and 18 bindings with a vacancy by 0.07 eV and up to 0.2, and all three heats at saturation were 0.3 to 0.7 eV too high; no compound was checked."}, "notes": ["One atom of Ti took the place of one of Sn or Ge in a supercell of 48 atoms that repeats every 11.9 Å, and the atoms were relaxed in the fixed cell. Each of three unlike sites was calculated.", "No site between the atoms was calculated. Each relaxation kept its starting symmetry, so a lower form with less would have been missed. Zero-point motion and the entropy of vibrations are left out.", "An element's sites are numbered in the order in which the structure lists them.", "The values leave out spin–orbit coupling.", "The remaining notes are on the crystal's structure and ground state.", "r²SCAN puts grey tin, the reference for Sn, about 0.1 eV per atom too far below white tin, the metal (against the real difference in Mehl et al., arXiv:2010.07168). So a metal's formation energy can be about 0.1 eV too high for each Sn atom, as our fit to measured intermetallics also finds, with a wide scatter. That changes its energy above the hull only where elemental Sn is a competing phase."], "structure": {"cell": {"a": 4.486, "c": 6.37}, "sites": [["Sn", "1a", 0, 0, 0], ["Sn", "2g", 0, 0.5, 0.266], ["Ge", "1c", 0.5, 0.5, 0.5]], "relaxed_in": "r²SCAN", "starting_structure": "an ordered model of a disordered alloy, made by putting other elements into a structure from the Materials Project or the Crystallography Open Database and relaxing it with the learned potential PET-OMat"}, "values": {"replaces": "Sn", "site": ["Sn", "2g", 0, 0.5, 0.266], "heat_of_solution_from_its_element_eV": 1.16, "chemical_potential_of_the_replaced_atom_for_that_heat_from_its_element_eV": 0.0, "heat_of_solution_at_saturation_eV": 2.48, "change_of_volume_Å3_per_solute_atom": -9.0}, "ground_state": {"method": "r²SCAN", "program": "dft", "energy_above_hull_meV_per_atom": 40, "magnetic_order": "none"}, "notes_on_the_results": {"notes": ["Its heat of solution on Sn2 is 1.16 eV, counted from ω-Ti (space group P6/mmm, lower in r²SCAN than its usual form). That is for the growth of the host that favours the solute most, with a chemical potential, counted from the element at 0 K, of 0.00 eV for Sn, in equilibrium with elemental Ge. It would be 1.54 eV on Ge and 1.76 eV on Sn1, in the growth that favours each. At saturation the heat on Sn2 is 2.48 eV, with chemical potentials, counted from the elements at 0 K, of −1.33 eV for Ti and 0.00 eV for Sn, in equilibrium with elemental Sn and solid Ti₅Ge₄ from the Materials Project. The higher that is, the less dissolves. The host lies 40 meV per atom above its competing phases, which set the chemical potentials. Its own atoms' are on average that much higher, and one element's may be several times that, which would shift the heats.", "Relaxing moves the nearest atoms: 2 Ge by 0.03 Å inwards on average; 2 Sn by 0.18 Å inwards on average. By the cell's stress and the host's bulk modulus, each atom of Ti would shrink the crystal by 9.0 Å³, or 28% of a mean atom's volume. The Ti has next to no moment."]}, "run_times": {"this_property": ["Choice of a supercell: 3 s on 16 vCPUs (Intel Xeon).", "r²SCAN single point, 9 runs: from 22 s (4 atoms, 1,152 k-points) to 4.2 min (48 atoms, 96 k-points) on 16 vCPUs (AMD EPYC), summing to 18 min.", "r²SCAN relaxation in a fixed cell, 6 runs (48 atoms, 12 k-points): from 41 s (4 steps) to 68 s (6 steps) on 16 vCPUs (AMD EPYC), summing to 5.5 min.", "Together these used 6.4 vCPU-hours.", "Its runs, timed or not, include those on the perfect crystal, but not any shared ones behind its elements' energies and its competing phases."]}}